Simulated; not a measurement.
{"series": "Crystals of Al2 with 4 ligands bound by 1 H, 2 ligands bound by 1 N to 2 metal atoms", "what_changes": "the ligands, or the crystal's form", "about": "These values are gathered from the members' own records, and the series may have further members that aren't given here. A pair of members is compared in the methods that have both. The methods disagree on it if two put it in opposite orders, each by more than any stated margin, and it's otherwise too close to tell if one is within that margin. Signs are counted likewise. A percentage is null where the mean size is within the margin. Agreement between methods doesn't show that they're right.", "quantities": [{"quantity": "the static energy of sublimation, in kJ/mol", "methods_and_checks": ["Plane-wave PAW DFT in VASP 6.6.1, at 520 eV, without spin–orbit coupling. rev-vdW-DF2 relaxed the crystal, with its cell and in its starting symmetry unless a mode at Γ proved clearly unstable, and the free molecule. r²SCAN-D4, r²SCAN+rVV10 and, in all but the dearest crystals, PBE0-D4 are single points on those structures. The compound is taken to stay this crystal and to evaporate whole: melting, other crystal forms, the loss of a ligand and decomposition weren't calculated, so a value doesn't show that it can be sublimed. In a check against measurements, rev-vdW-DF2 met our marks for enthalpies and temperatures, but missed our mark for changes between like compounds. They're mostly halides, carbonyls, cyclopentadienyls and β-diketonates, with no amide or alkoxide. Some vibrations, single points and gases' shapes were redone after its first scores. On 69 measured crystals the enthalpy's mean error was 13% in rev-vdW-DF2, 13% in r²SCAN-D4, 19% in r²SCAN+rVV10 and 11% in PBE0-D4, with biases of +8%, +3%, +17% and +3%. Part of that is the measurements', as two of one compound differ by 13% on average, in the 39 that have several. In rev-vdW-DF2 the change between 92 like pairs was off by 14 kJ/mol (81% of its mean size), with the right sign in 40 of the 53 changes of 10 kJ/mol or more. On 29, the kelvins at which a measured pressure is reached were off by 8%, 12%, 8% and 12%, in that order of methods, and the pressures by a mean 1.0, 1.6, 1.0 and 1.7 powers of ten. For the 16 metal-organics, hypothetical packings included, log10 of the calculated pressure over the measured one averaged +1.2, +1.9, +0.1 and +2.4, and 9 M(acac)3's entropies of sublimation were 12 to 20% too high, which r²SCAN+rVV10's high enthalpies offset. Hypothetical packings were off by 24% in 25 enthalpies and 15% in 6 temperatures, in rev-vdW-DF2. The worst temperature, ZrBr4's, was off by -44%."], "members": [{"member": "Al2(NEt2)2H4 (NEt2 is CC[N-]CC) in P2_1/c, COD 2108351", "note": "Free Al2(NEt2)2H4 has 1 mode under 15 cm⁻¹ in size. Unless it's only a group's turning, such a mode swings too far in the harmonic model, and each may overstate the pressure two to four times.", "rev-vdW-DF2": 97.4, "r²SCAN-D4": 83.2, "r²SCAN+rVV10": 93.1, "PBE0-D4": 84.1}, {"member": "Al2(C5H10N)2H4 (C5H10N is C1CC[N-]CC1) in P2_1/c, COD 7012289", "note": "Free Al2(C5H10N)2H4 has 1 mode under 15 cm⁻¹ in size. Unless it's only a group's turning, such a mode swings too far in the harmonic model, and each may overstate the pressure two to four times.", "rev-vdW-DF2": 109.3, "r²SCAN-D4": 95.6, "r²SCAN+rVV10": 107.7, "PBE0-D4": 96.4}, {"member": "Al2(NiPr2)2H4 (NiPr2 is CC(C)[N-]C(C)C) in C2/c, COD 1515604", "note": "Free Al2(NiPr2)2H4 has 1 mode under 15 cm⁻¹ in size. Unless it's only a group's turning, such a mode swings too far in the harmonic model, and each may overstate the pressure two to four times.", "rev-vdW-DF2": 123.8, "r²SCAN-D4": 106.9, "r²SCAN+rVV10": 122.3, "PBE0-D4": 101.7}, {"member": "Al2(C7H17N2)2H4 (C7H17N2 is CN(C)CC(C)(C)C[NH-]) in P2_1/c, hypothetical, packed as its analogue in COD 4319185", "rev-vdW-DF2": 106.5, "r²SCAN-D4": 80.2, "r²SCAN+rVV10": 96.4, "PBE0-D4": 80.0}], "agreement": {"margin": 2.0, "all methods": {"on_each_member's_sign": {"agree": 4, "disagree": 0}, "on_each_pair's_order": {"agree": 5, "disagree": 1}}, "r²SCAN-D4 against rev-vdW-DF2": {"on_each_member's_sign": {"agree": 4, "disagree": 0}, "on_each_pair's_order": {"agree": 5, "disagree": 1}, "mean_difference": -17.8, "mean_absolute_difference_as_percent_of_the_mean_size": 16.3, "mean_absolute_difference_in_changes_between_members_as_percent_of_their_mean_size": 49.4}, "r²SCAN+rVV10 against rev-vdW-DF2": {"on_each_member's_sign": {"agree": 4, "disagree": 0}, "on_each_pair's_order": {"agree": 6, "disagree": 0}, "mean_difference": -4.38, "mean_absolute_difference_as_percent_of_the_mean_size": 4.0, "mean_absolute_difference_in_changes_between_members_as_percent_of_their_mean_size": 34.8}, "PBE0-D4 against rev-vdW-DF2": {"on_each_member's_sign": {"agree": 4, "disagree": 0}, "on_each_pair's_order": {"agree": 5, "disagree": 1}, "mean_difference": -18.7, "mean_absolute_difference_as_percent_of_the_mean_size": 17.1, "mean_absolute_difference_in_changes_between_members_as_percent_of_their_mean_size": 60.5}}}, {"quantity": "the temperature at which the crystal's vapour pressure is 133 Pa, in K", "methods_and_checks": ["Plane-wave PAW DFT in VASP 6.6.1, at 520 eV, without spin–orbit coupling. rev-vdW-DF2 relaxed the crystal, with its cell and in its starting symmetry unless a mode at Γ proved clearly unstable, and the free molecule. r²SCAN-D4, r²SCAN+rVV10 and, in all but the dearest crystals, PBE0-D4 are single points on those structures. The compound is taken to stay this crystal and to evaporate whole: melting, other crystal forms, the loss of a ligand and decomposition weren't calculated, so a value doesn't show that it can be sublimed. Every method shares rev-vdW-DF2's harmonic vibrations. The crystal has no thermal expansion or disorder, which overstates the entropy of sublimation and the pressure. The gas is ideal, with one conformer and any mirror image. Above its melting point the real pressure is the liquid's, which is lower. In a check against measurements, rev-vdW-DF2 met our marks for enthalpies and temperatures, but missed our mark for changes between like compounds. They're mostly halides, carbonyls, cyclopentadienyls and β-diketonates, with no amide or alkoxide. Some vibrations, single points and gases' shapes were redone after its first scores. On 69 measured crystals the enthalpy's mean error was 13% in rev-vdW-DF2, 13% in r²SCAN-D4, 19% in r²SCAN+rVV10 and 11% in PBE0-D4, with biases of +8%, +3%, +17% and +3%. Part of that is the measurements', as two of one compound differ by 13% on average, in the 39 that have several. In rev-vdW-DF2 the change between 92 like pairs was off by 14 kJ/mol (81% of its mean size), with the right sign in 40 of the 53 changes of 10 kJ/mol or more. On 29, the kelvins at which a measured pressure is reached were off by 8%, 12%, 8% and 12%, in that order of methods, and the pressures by a mean 1.0, 1.6, 1.0 and 1.7 powers of ten. For the 16 metal-organics, hypothetical packings included, log10 of the calculated pressure over the measured one averaged +1.2, +1.9, +0.1 and +2.4, and 9 M(acac)3's entropies of sublimation were 12 to 20% too high, which r²SCAN+rVV10's high enthalpies offset. Hypothetical packings were off by 24% in 25 enthalpies and 15% in 6 temperatures, in rev-vdW-DF2. The worst temperature, ZrBr4's, was off by -44%."], "members": [{"member": "Al2(NEt2)2H4 (NEt2 is CC[N-]CC) in P2_1/c, COD 2108351", "note": "Free Al2(NEt2)2H4 has 1 mode under 15 cm⁻¹ in size. Unless it's only a group's turning, such a mode swings too far in the harmonic model, and each may overstate the pressure two to four times.", "rev-vdW-DF2": 365.0, "r²SCAN-D4": 309.0, "r²SCAN+rVV10": 348.0, "PBE0-D4": 312.0}, {"member": "Al2(C5H10N)2H4 (C5H10N is C1CC[N-]CC1) in P2_1/c, COD 7012289", "note": "Free Al2(C5H10N)2H4 has 1 mode under 15 cm⁻¹ in size. Unless it's only a group's turning, such a mode swings too far in the harmonic model, and each may overstate the pressure two to four times.", "rev-vdW-DF2": 392.0, "r²SCAN-D4": 341.0, "r²SCAN+rVV10": 386.0, "PBE0-D4": 344.0}, {"member": "Al2(NiPr2)2H4 (NiPr2 is CC(C)[N-]C(C)C) in C2/c, COD 1515604", "note": "Free Al2(NiPr2)2H4 has 1 mode under 15 cm⁻¹ in size. Unless it's only a group's turning, such a mode swings too far in the harmonic model, and each may overstate the pressure two to four times.", "rev-vdW-DF2": 445.0, "r²SCAN-D4": 382.0, "r²SCAN+rVV10": 439.0, "PBE0-D4": 363.0}], "agreement": {"margin": 5.0, "all methods": {"on_each_member's_sign": {"agree": 3, "disagree": 0}, "on_each_pair's_order": {"agree": 3, "disagree": 0}}, "r²SCAN-D4 against rev-vdW-DF2": {"on_each_member's_sign": {"agree": 3, "disagree": 0}, "on_each_pair's_order": {"agree": 3, "disagree": 0}, "mean_difference": -56.7, "mean_absolute_difference_as_percent_of_the_mean_size": 14.1, "mean_absolute_difference_in_changes_between_members_as_percent_of_their_mean_size": 15.0}, "r²SCAN+rVV10 against rev-vdW-DF2": {"on_each_member's_sign": {"agree": 3, "disagree": 0}, "on_each_pair's_order": {"agree": 3, "disagree": 0}, "mean_difference": -9.67, "mean_absolute_difference_as_percent_of_the_mean_size": 2.4, "mean_absolute_difference_in_changes_between_members_as_percent_of_their_mean_size": 13.7}, "PBE0-D4 against rev-vdW-DF2": {"on_each_member's_sign": {"agree": 3, "disagree": 0}, "on_each_pair's_order": {"agree": 3, "disagree": 0}, "mean_difference": -61.0, "mean_absolute_difference_as_percent_of_the_mean_size": 15.2, "mean_absolute_difference_in_changes_between_members_as_percent_of_their_mean_size": 42.5}}}]}